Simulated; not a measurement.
{"formula": "BaPbAl4O8", "space_group": "Imm2", "property": "orbital make-up of the electronic states", "method": {"name": "r²SCAN, with Löwdin's projections of the states", "program": "our DFT code", "known_error": "In our tests on 61 crystals, our DFT code and VASP agreed within 0.05 eV on a centre and 1 point on a share nine times in ten, but another choice of orbitals often changes a share by 10 to 60% of itself, and typically moves a centre by 0.1 eV, or by 0.3 for an early metal's d and 0.7 for a metal's p."}, "notes": ["Our DFT code projects the states on free atoms' orbitals, made orthogonal by Löwdin's method, and our own script averages over energy, so counts and shares are approximate.", "A shell's centre is the mean energy of the middle 80% of its filled states, over all its element's atoms, and its marks are the means around their 10% and 90% points. Its count includes its share of the bonds, so a formally empty shell has one too.", "What a shell has below the lowest energy that is counted, as in the 2s bands of N, O and F, is left out, so its count can be short.", "Energies are from the valence-band top, and states are counted down to −12 eV, or −17 for Ba 5p and Pb 6s. A shell may have gaps between its marks, so its centre is a mean and needn't be a level. Weight in a distant band can pull a mark far out, and the centre too.", "The shares of the highest filled and the lowest empty state are means over any states that are degenerate with them. Those within 0.3 eV can differ, since a flatter band nearby can outweigh that state.", "The rest of the states lies in shells that aren't named, such as most elements' outer s, or in no orbital, as between the atoms. Most metals' empty p shells aren't projected on, so their neighbours' counts and shares take in part of that weight.", "The empty d shell of Ba is projected on for the shares, and not for the counts.", "The d shell of Ba is wide enough to take in part of the neighbours' states, so its weight in the filled states can be too high.", "These states are calculated without spin–orbit coupling, which would split Ba 5p and Pb 6p.", "The remaining notes are on the crystal's structure and ground state.", "The gap in r²SCAN is typically 20 to 30% too narrow, by our tests.", "With spin–orbit coupling a gap in r²SCAN is usually too narrow, so it needn't be nearer the real one than the gap without."], "values": {"filled_shells": {"Ba 5p": {"electrons_per_atom": 5.9, "centre_eV": -10.99, "lower_mark_eV": -11.1, "upper_mark_eV": -10.6}, "Pb 6s": {"electrons_per_atom": 1.8, "centre_eV": -5.01, "lower_mark_eV": -6.8, "upper_mark_eV": -0.1}, "Pb 6p": {"electrons_per_atom": 0.9, "centre_eV": -2.8, "lower_mark_eV": -4.3, "upper_mark_eV": -1.5}, "Al 3p": {"electrons_per_atom": 0.7, "centre_eV": -3.53, "lower_mark_eV": -5.8, "upper_mark_eV": -1.8}, "O 2p": {"electrons_per_atom": 5.2, "centre_eV": -2.37, "lower_mark_eV": -4.8, "upper_mark_eV": -0.9}}, "shares_within_0.3_eV_of_the_valence_band_top_percent": {"O 2p": 75, "Pb 6s": 20, "Al 3p": 1, "Pb 6p": 1, "the rest": 4}, "shares_within_0.3_eV_of_the_conduction_band_bottom_percent": {"Pb 6p": 46, "O 2p": 12, "Ba 5d": 8, "Al 3p": 7, "Pb 6s": 1, "the rest": 27}, "shares_of_the_highest_filled_state_percent": {"O 2p": 77, "Pb 6s": 17, "Al 3p": 1, "Ba 5d": 1, "Pb 6p": 1, "the rest": 3}, "shares_of_the_lowest_empty_state_percent": {"Pb 6p": 40, "O 2p": 11, "Ba 5d": 10, "Al 3p": 7, "the rest": 32}}, "structure": {"cell": {"a": 8.387, "b": 9.204, "c": 5.088}, "sites": [["Ba", "2a", 0, 0, 0], ["Pb", "2b", 0, 0.5, 0.4438], ["Al", "8e", 0.2031, 0.335, 0.9668], ["O", "4c", 0.211, 0, 0.5719], ["O", "4d", 0, 0.3342, 0.0495], ["O", "8e", 0.2229, 0.3204, 0.6243]], "relaxed_in": "r²SCAN", "starting_structure": "a calculated one, made by putting other elements into a structure from the Materials Project or the Crystallography Open Database and relaxing it with the learned potential PET-OMat"}, "ground_state": {"method": "r²SCAN", "program": "our DFT code", "energy_above_hull_meV_per_atom": 17, "magnetic_order": "none"}, "notes_on_the_results": {"notes": ["The highest energy at which Ba 5p holds most of the states is −10.84 eV, and the next band begins 4.00 eV above that."]}, "run_times": {"this_property": ["Our DFT code, r²SCAN single point with density of states, 2 runs (14 atoms, 6×6×6 k-mesh, 13×13×13 k-mesh for the density of states): 31 to 34 s each on 16 vCPUs (AMD EPYC).", "Of these, the runs added for the analysis of the shells (methods run: r²SCAN) used 9.1 vCPU-minutes.", "Of these, the runs added for the analysis of the band edges (methods run: r²SCAN) used 8.3 vCPU-minutes.", "A calculation may also rest on runs that weren't added for it."]}}